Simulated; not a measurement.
{"formula": "V3SiC2", "space_group": "P6_3/mmc", "property": "plasma frequency and Fermi velocity", "method": {"name": "r²SCAN", "program": "The DFT code and BoltzTraP2 26.3.1", "known_error": "In our tests on 28 metals, its plasma frequencies missed the measured ones by 13% in the median and were mostly too high, most of all in the magnets Fe and FeSn, at 1.7 and 2.6 times the measured."}, "notes": ["BoltzTraP2 interpolated the bands from 384 irreducible k-points. The sums over the Fermi surface are at 300 K, without spin–orbit coupling. The plasma frequency is Drude's, unscreened. All electrons are taken to have one mean free path λ, which isn't calculated. Correlations that make electrons heavier are left out."], "values": {"plasma_frequency_eV": 4.22, "rms_fermi_velocity_1e5_m_per_s": 3.33, "resistivity_times_mean_free_path_1e-16_ohm_m2": 10.4, "lowest_plasma_frequency_eV": 2.72, "highest_plasma_frequency_eV": 4.8, "resistivity_times_mean_free_path_along_best_axis_1e-16_ohm_m2": 8.44, "resistivity_times_mean_free_path_along_worst_axis_1e-16_ohm_m2": 19.1}, "structure": {"cell": {"a": 2.921, "c": 16.95}, "sites": [["V", "2a", 0, 0, 0], ["V", "4f", "1/3", "2/3", 0.1365], ["Si", "2b", 0, 0, 0.25], ["C", "4f", "1/3", "2/3", 0.5723]], "relaxed_in": "r²SCAN", "starting_structure": "a calculated one from the Alexandria database"}, "ground_state": {"method": "r²SCAN", "program": "dft", "energy_above_hull_meV_per_atom": 63, "magnetic_order": "none"}, "notes_on_the_results": {"notes": ["The plasma frequency is 4.80 eV in the ab plane and 2.72 along c, with a root mean square of 4.22.", "The resistivity times λ is 8.44 × 10⁻¹⁶ Ω m² in the ab plane and 19.1 along c, with a harmonic mean of 10.4."]}, "run_times": {"this_property": ["r²SCAN single point with band energies (12 atoms, 588 k-points, bands at 60 k-points): 13 s on 4 vCPUs (AMD EPYC).", "r²SCAN single point with band energies, 4 runs (12 atoms, 588 k-points): from 11 s (bands at 320 k-points) to 14 s (bands at 156 k-points) on 16 vCPUs, summing to 47 s.", "BoltzTraP2, band interpolation and Boltzmann transport, 3 runs (12 atoms, 10 bands): from 8 s (60 irreducible k-points) to 8 s (384 irreducible k-points) on 4 vCPUs (AMD EPYC), summing to 24 s.", "Together these used 15 vCPU-minutes."]}}